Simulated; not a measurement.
{"formula": "Ca2CoGa3", "space_group": "P6_3/mmc", "property": "Bader charges", "method": {"name": "r²SCAN, with Bader's analysis of the density", "program": "our DFT code", "known_error": "In our tests on over 100 crystals, our DFT code's and VASP's mean charges of an element differed by 0.01 e in the median, and by about 0.3 e at most, in perchlorates, where our DFT code's match a calculation with all the electrons."}, "notes": ["A Bader charge is not an oxidation state: in a salt it's usually smaller, and in an alloy it also counts how the atoms share the space.", "Our own script averages the atoms' charges, and gives any maximum of the density on a bond between two like atoms of a non-metal or metalloid to those atoms.", "Electrons between the atoms, as in an electride, count as an atom's unless the density has a maximum there.", "The remaining notes are on the crystal's structure and ground state.", "r²SCAN puts the magnetic metals Cr, Fe and Co too low in energy beside many of their compounds, so one that has been made can seem unstable, most of all where that element is among its competing phases.", "r²SCAN can give a metal moments that are too large, or that the real one lacks, and can choose the wrong order."], "caution": "The crystal's structure or ground state is in some doubt; see the notes after the results.", "structure": {"cell": {"a": 5.538, "c": 8.459}, "sites": [["Ca", "4f", "1/3", "2/3", 0.054], ["Co", "2a", 0, 0, 0], ["Ga", "6h", 0.8419, 0.6838, 0.25]], "relaxed_in": "r²SCAN", "starting_structure": "a calculated one from the Alexandria database"}, "values": {"mean_charges_e": {"Ca": 1.29, "Co": -0.59, "Ga": -0.67}, "mean_basin_volumes_Å3": {"Ca": 13.9, "Co": 18.4, "Ga": 22.1}}, "ground_state": {"method": "r²SCAN", "program": "our DFT code", "energy_above_hull_meV_per_atom": 86, "magnetic_order": "antiferromagnetic"}, "notes_on_the_results": {"notes": ["The remaining notes are on the crystal's structure and ground state.", "A non-collinear magnetic order, of which none was calculated, is likely to be lower."]}, "run_times": {"this_property": ["Our DFT code, r²SCAN single point with Bader charges (24 atoms, 210 k-points, spin-polarised): 2.4 min on 16 vCPUs (AMD EPYC)."]}}